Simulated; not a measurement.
{"formula": "Y2O2S", "space_group": "P-3m1", "property": "Raman spectrum", "method": {"name": "harmonic modes at Γ, from force constants, Born charges and Raman tensors by perturbation theory in r²SCAN, with Placzek's formula for a powder's areas at 532 nm and 300 K, off resonance", "program": "The DFT code, with our own scripts for the modes, their symmetries and their areas", "known_error": "In our tests on 40 insulators, half of 110 measured Raman lines were met within 1.4%, and nine in ten within 7%; the line of largest area was the one that is measured strongest in 8 of 10 crystals (whose spectra we took from memory), and no efficiency was set against a measured one."}, "notes": ["Strongest means of largest area. Widths aren't calculated, and a narrow line may stand taller.", "Only a few kinds of bond are examined in naming a mode's motion, so it may also stretch others.", "The remaining notes are on the crystal's structure and ground state.", "The gap in r²SCAN is typically 20 to 30% too narrow, by our tests."], "caution": "Some of these results are doubtful; see the notes after them.", "structure": {"cell": {"a": 3.792, "c": 6.6}, "sites": [["Y", "2d", "1/3", "2/3", 0.2831], ["O", "2d", "1/3", "2/3", 0.6292], ["S", "1a", 0, 0, 0]], "relaxed_in": "r²SCAN", "starting_structure": "a calculated one from the Materials Project"}, "values": {"lines_allowed_by_symmetry": 4, "strongest_line_cm-1": 437, "strongest_line_percent_of_area": 35, "strongest_line_efficiency_1e-9_per_cm_per_sr": 110, "total_efficiency_1e-9_per_cm_per_sr": 330, "lines": [{"frequency_cm-1": 141, "symmetry": "Eg", "area_percent_of_strongest": 85, "kinetic_energy_and_motion": "Y 96%"}, {"frequency_cm-1": 255, "symmetry": "A1g", "area_percent_of_strongest": 56, "kinetic_energy_and_motion": "Y 97%"}, {"frequency_cm-1": 437, "symmetry": "Eg", "area_percent_of_strongest": 100, "kinetic_energy_and_motion": "O 96%; stretches Y–O"}, {"frequency_cm-1": 470, "symmetry": "A1g", "area_percent_of_strongest": 47, "kinetic_energy_and_motion": "O 97%; stretches Y–O"}], "optical_modes_by_where_symmetry_allows_them": {"Raman": "2A1g + 2Eg", "infrared": "2A2u + 2Eu"}, "mean_electronic_permittivity": 4.73}, "ground_state": {"method": "r²SCAN", "program": "dft", "energy_above_hull_meV_per_atom": 0, "magnetic_order": "none"}, "notes_on_the_results": {"notes": ["The line at 141 cm⁻¹ is 85% as strong as the strongest, so a small error could make them change places.", "A separate calculation of its harmonic spectrum, by frozen waves, found no imaginary mode at its own wavevectors."]}, "run_times": {"this_property": ["r²SCAN DFPT Γ-point phonons, permittivity and Born charges with their ground state (5 atoms, 144 k-points, further k-points of its own for the field's response): 19 s on 4 vCPUs (AMD EPYC).", "r²SCAN DFPT Raman tensors and χ⁽²⁾ with their ground state (5 atoms, 48 k-points, 405-point k-mesh for the density and further k-points of its own for the field's response): 25 s on 16 vCPUs (Intel Xeon).", "Together these used 7.9 vCPU-minutes."]}}